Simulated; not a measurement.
{"formula": "C6H8AuN3", "space_group": "C2/m", "property": "spin–orbit splittings at the band edges", "method": {"name": "r²SCAN with spin–orbit coupling", "program": "dft", "known_error": "In our tests on 11 semiconductors with no atom heavier than tellurium, r²SCAN's split-off energies were typically 5% under the measured ones (in Carrier and Wei, arXiv:cond-mat/0403409), while its gaps are usually too narrow, and its spin splittings have had only one test against measurement (Sakano et al., arXiv:1205.3005)."}, "notes": ["The bands, and so the gap, were made self-consistent with spin–orbit coupling, with no atom moved.", "The crystal has an inversion, which with time reversal keeps every level twofold, so no band's spins are split.", "Coordinates of k are in the reciprocal axes of the conventional cell.", "The remaining notes are on the crystal's structure and ground state.", "With spin–orbit coupling a gap in r²SCAN+rVV10 is usually too narrow, so it needn't be nearer the real one than the gap without."], "caution": "The crystal's structure or ground state is in some doubt; see the notes after the results.", "values": {"r²SCAN_gap_without_the_coupling_eV": 1.88, "r²SCAN_gap_with_the_coupling_eV": 1.72, "valence_top_at": "zone-boundary point k = (1, 0, −0.5)", "conduction_bottom_at": "zone-boundary point k = (1, 0, −0.5)", "valence_spin_splitting_meV": 0, "valence_spin_splitting_coefficient_α_eV_Å": 0, "conduction_spin_splitting_meV": 0, "conduction_spin_splitting_coefficient_α_eV_Å": 0}, "structure": {"cell": {"a": 15.543, "b": 6.16, "c": 7.901, "beta": 107.56}, "sites": [["Au", "2a", 0, 0, 0], ["Au", "2b", 0, 0.5, 0], ["C", "4i", 0.0576, 0, 0.2609], ["C", "4i", 0.2192, 0, 0.9197], ["C", "4i", 0.2478, 0, 0.0998], ["C", "4i", 0.2965, 0, 0.6834], ["C", "4i", 0.371, 0, 0.0069], ["C", "4i", 0.3993, 0, 0.3326], ["N", "4i", 0.0948, 0, 0.4127], ["N", "4i", 0.2956, 0, 0.866], ["N", "4i", 0.3408, 0, 0.1504], ["H", "4i", 0.1522, 0, 0.8262], ["H", "4i", 0.2102, 0, 0.1944], ["H", "4i", 0.3665, 0, 0.684], ["H", "4i", 0.4687, 0, 0.3282], ["H", "8j", 0.1117, 0.3538, 0.5984], ["H", "8j", 0.238, 0.3566, 0.3851]], "relaxed_in": "r²SCAN+rVV10", "starting_structure": "a measured one from the Crystallography Open Database"}, "ground_state": {"method": "r²SCAN+rVV10", "program": "dft", "energy_above_hull_meV_per_atom": 231, "magnetic_order": "none"}, "notes_on_the_results": {"notes": ["Without the coupling, neither edge is a threefold level that lies clear of the other bands, so no split-off energy is given.", "The remaining notes are on the crystal's structure and ground state.", "In our tests on crystals of molecules, so narrow a gap in r²SCAN+rVV10 was typically 25 to 40% narrower than HSE06's."]}, "run_times": {"this_property": ["r²SCAN single point (36 atoms, 36 k-points): 17 s on 4 vCPUs (Intel Xeon).", "r²SCAN single point (36 atoms, 96 k-points): 6 s on 16 vCPUs (AMD EPYC).", "r²SCAN single point with band energies, 2 runs (36 atoms, 36 k-points): 7 s (bands at 17 k-points) and 10 s (bands at 85 k-points) on 16 vCPUs.", "r²SCAN+SOC single point with band energies (36 atoms, 36 k-points, with a search for the band edges over many further k-points): 12 s on 16 vCPUs (AMD EPYC).", "Together these used 10 vCPU-minutes."]}}